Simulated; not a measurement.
{"formula": "FeNi3Rh2", "space_group": "C2/m", "property": "band gap", "method": {"name": "HSE06, without phonons or spin–orbit coupling", "program": "dft", "known_error": "In our tests HSE06 closed several narrow gaps, of up to 0.3 eV, and an optical one of 0.75 eV. A zero can also be false where the real crystal has a lower symmetry."}, "notes": ["The remaining notes are on the crystal's structure and ground state.", "r²SCAN puts the magnetic metals Cr, Fe and Co too low in energy beside many of their compounds, so one that has been made can seem unstable, most of all where that element is among its competing phases.", "r²SCAN can give a metal moments that are too large, or that the real one lacks, and can choose the wrong order."], "structure": {"cell": {"a": 12.561, "b": 2.623, "c": 4.446, "beta": 95.69}, "sites": [["Fe", "2a", 0, 0, 0], ["Ni", "2d", 0, 0.5, 0.5], ["Ni", "4i", 0.1629, 0, 0.3928], ["Rh", "4i", 0.3356, 0, 0.1166]], "relaxed_in": "r²SCAN", "starting_structure": "a calculated one from the Alexandria database"}, "values": {"band_gap_eV": 0.0}, "ground_state": {"method": "r²SCAN", "program": "dft", "energy_above_hull_meV_per_atom": 65, "band_gap_eV": 0.0, "magnetic_order": "ferromagnetic"}, "notes_on_the_results": {"notes": ["Neither spin has a gap at the Fermi level in HSE06."]}, "run_times": {"this_property": ["HSE06 single point with band energies (6 atoms, 225 k-points, bands at 15 k-points, spin-polarised): 13 min on 16 vCPUs (AMD EPYC).", "HSE06 single point (6 atoms, 225 k-points, spin-polarised): 55 s on 16 vCPUs (Intel Xeon).", "Together these used 3.7 vCPU-hours."]}}